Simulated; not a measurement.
{"formula": "LaIrSbO", "space_group": "P4/nmm", "property": "electric field gradients and quadrupole couplings", "method": {"name": "r²SCAN", "program": "dft", "known_error": "These runs use's own PAW data, which differ from the ground state's."}, "notes": ["The gradients are for atoms at rest. Vzz is the tensor's principal value of largest size. A coupling is the size of eQVzz/h, for the isotope's tabulated quadrupole moment Q (Stone, IAEA, INDC(NDS)-0833, 2021).", "Spin–orbit coupling is left out, which can move the gradients at and beside Ir and Sb. In our tests it moved some heavy elements' by next to nothing, and Bi's in Bi₂Se₃ by over half."], "caution": "Some of these results are doubtful; see the notes after them.", "structure": {"origin_choice": 2, "cell": {"a": 4.218, "c": 9.038}, "sites": [["La", "2c", 0.25, 0.25, 0.372], ["Ir", "2a", 0.75, 0.25, 0], ["Sb", "2c", 0.25, 0.25, 0.831], ["O", "2b", 0.75, 0.25, 0.5]], "relaxed_in": "r²SCAN", "starting_structure": "a guess, made by putting other elements into a known structure and scaling its cell"}, "values": {"sites": {"La": {"Vzz_1e21_V_per_m2": 8.25, "asymmetry": 0.0, "isotope": "139La", "quadrupole_coupling_size_MHz": 41.1, "highest_NQR_line_MHz": 8.8}, "Ir": {"Vzz_1e21_V_per_m2": 5.38, "asymmetry": 0.0, "Vzz_axis": "along c", "isotope": "191Ir", "quadrupole_coupling_size_MHz": 106, "highest_NQR_line_MHz": 53.1}, "Sb": {"Vzz_1e21_V_per_m2": -10.2, "asymmetry": 0.0, "isotope": "121Sb", "quadrupole_coupling_size_MHz": 134, "highest_NQR_line_MHz": 40.1}, "O": {"Vzz_1e21_V_per_m2": 0.66, "asymmetry": 0.0, "isotope": "17O", "quadrupole_coupling_size_MHz": 0.409, "highest_NQR_line_MHz": 0.123}}}, "ground_state": {"method": "r²SCAN", "program": "dft", "energy_above_hull_meV_per_atom": 18, "magnetic_order": "none"}, "notes_on_the_results": {"notes": ["By Löwdin's projections in the DFT code, Ir's d orbitals hold 8.19 electrons, and dxy + dx²−y² − (dxz + dyz)/2 − dz² is −0.13, with z along the axis of Vzz. These counts move charge from anions to cations, so they compare only between sites with like neighbours, and to about 0.03 electron. A positive imbalance makes Vzz more positive, but uneven p orbitals, which aren't counted, often outweigh it.", "The gradient at Ir is less sure than the known error says.", "At La, Sb and O, a coarser mesh of k-points may change the gradient by up to a quarter, or by 0.04 × 10²¹ V/m² where it is small."]}, "run_times": {"this_property": ["r²SCAN single point with electric field gradients (8 atoms, 2,352 k-points): 67 s on 4 vCPUs (Intel Xeon).", "r²SCAN single point with electric field gradients on a coarser k-mesh as a check (8 atoms, 1,152 k-points): 28 s on 4 vCPUs (Intel Xeon).", "r²SCAN single point (8 atoms, 576 k-points): 17 s on 4 vCPUs (AMD EPYC).", "Together these used 7.5 vCPU-minutes."]}}